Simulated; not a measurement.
{"material": "amorphous SiO₂/largely crystalline HfO₂ with an oxide layer of 75% Ta and 25% Be", "family": "dipole layers between amorphous silica and largely crystalline hafnia", "design": {"dopant": "Ta", "codopant": "Be", "share": 25}, "added_cations_1e14_per_cm2": {"Be": 1.81, "Ta": 5.44}, "method": "Learned potentials made this structure. NEP89 quenched the two films, and PET-MAD relaxed them, and then, with every mass set to 25 u, melted the middle of the stack at 5000 K, held it at 3200 K for 4.5 ps, cooled it to 1400 K in 9 ps and then to 100 K, and relaxed it. r²SCAN at 500 eV (PAW, Γ point, dipole correction) then relaxed it for up to 12 steps, towards 0.12 eV/Å. Atoms tagged 0 stayed where the potentials put them, and those tagged 2 moved as one body. The undoped stacks' and crystalline oxides' values were calculated beforehand in the DFT code, with the same PAW files. A threshold shift is the vacuum step of a blank, which is the same stack with a layer of HfO₂, less this stack's.", "check_against_measurements": "This method missed its check: for six elements, differences between mean shifts were 0.32 V off, where 0.25 was allowed and predicting no change gives 0.44. That supports a large change's direction, and not its size. The other quantities are unchecked. No measured shift was compared for Be.", "limits": "There is no silicon channel, gate metal or fixed charge, and the layer was put at the interface by hand. The potentials have no explicit long-range electrostatics. PET-MAD's energies favour large dipoles more than r²SCAN's do, so it probably exaggerates differences between layers. The slab's free faces can set its gap. The melt's height is fixed by an assumed volume for each oxide, which the added thickness mostly repeats.", "note": "This is one small glass. Its step scatters from glass to glass by 0.6 to 1.2 V, depending on the layer, so only the mean of many is a prediction. A state's shares are as the DFT code divides it among the atoms, and another division would give other shares.", "zero_of_the_shifts": "The blank only adds HfO₂ to HfO₂, which should shift nothing, yet its vacuum step lies 0.26 ± 0.05 V from that of the stack with no layer, for an unknown cause. So the zero of these shifts is unsure by about that much, and those from the blank were mostly more negative than the measured ones. This layer's mean shift is negative from the blank and positive from the stack with no layer, so the calculation doesn't show which way it moves a threshold.", "threshold_shift_of_all_cells_V": {"mean": -0.051, "standard_error": 0.069, "cells": 128, "mean_from_the_stack_with_no_layer": 0.214}, "r2SCAN": {"vacuum_step_hafnia_less_silica_eV": -1.085, "slab_gap_eV": 3.893, "highest_filled_state_shares": {"O": 0.95, "Si": 0.0, "Hf": 0.05, "Ta": 0.0, "Be": 0.0}, "lowest_empty_state_shares": {"O": 0.38, "Si": 0.01, "Hf": 0.07, "Ta": 0.54, "Be": 0.0}, "threshold_shift_V": -0.086, "largest_force_left_eV_per_angstrom": 0.069, "dopants": {"Be": {"effective_coordination_number": 3.47, "oxygen_bond_angstrom": 1.6, "share_of_its_oxygens_on_Si": 0.14, "share_of_its_oxygens_on_Hf": 0.71}, "Ta": {"effective_coordination_number": 5.09, "oxygen_bond_angstrom": 1.947, "share_of_its_oxygens_on_Si": 0.24, "share_of_its_oxygens_on_Hf": 0.56}}, "Si_O_Si_bridges": 44, "oxygens_on_one_Si": 8, "O_O_bonds": 0}, "structure_from_the_learned_potentials": {"cell_angstrom": [10.5, 10.5, 29.0], "elements": "O O O O O Si Si O O O O O O O Si O O Si O O O Si Si Si Si O O Si O O O Si O Si O O O O O O O Si O O O Si O Si O O Si Si O O Si O Si O O Si Si O O O Si O Si O O Si O Si Hf Hf Hf Hf Hf O O O O Hf O O Hf O Hf Hf Hf O O O O Hf O Hf O O O O O O O O O O O O O O O Hf Hf O Hf O Hf O O O Hf O Hf O O O O Hf O Hf O Hf Hf Hf O O O O O O O O O Hf O O O O O O Ta O O Be O O O Ta O Ta O Be O Ta O Ta O O Ta", "tags": "1110111100111110000111101000101100000110110110000100000100101100011000012121212121222121221112221112222122112112122122121111221111112122122122111111111111111111111111111", "positions_angstrom": [[1.841, 9.526, 13.28], [2.324, 8.851, 10.721], [2.009, 4.996, 10.115], [6.349, 4.383, 5.744], [6.897, 9.164, 9.028], [4.194, 6.877, 12.79], [1.579, 5.395, 11.628], [5.504, 6.368, 11.973], [3.03, 7.819, 6.096], [0.044, 4.913, 8.474], [0.101, 0.456, 9.574], [10.472, 1.47, 11.912], [7.627, 0.51, 11.039], [8.514, 2.862, 12.289], [2.914, 9.495, 12.088], [4.617, 9.996, 6.264], [5.6, 1.878, 5.75], [1.66, 4.864, 8.531], [2.139, 3.711, 7.498], [4.103, 8.497, 12.55], [7.071, 8.469, 11.513], [7.288, 2.08, 11.514], [2.506, 9.39, 9.212], [7.954, 4.515, 6.008], [6.846, 6.876, 11.22], [3.749, 8.804, 8.445], [10.024, 2.492, 7.43], [2.183, 3.877, 5.877], [6.724, 2.719, 10.08], [4.959, 3.397, 7.823], [1.68, 2.383, 10.309], [0.156, 1.819, 10.345], [3.728, 3.622, 5.448], [8.817, 10.15, 6.144], [9.662, 0.844, 5.412], [1.021, 2.878, 5.282], [1.15, 9.013, 8.443], [8.313, 6.326, 16.084], [6.652, 6.661, 9.586], [2.187, 6.271, 7.935], [8.144, 6.124, 11.854], [3.007, 1.464, 10.377], [5.723, 0.973, 8.223], [9.223, 8.918, 10.067], [2.822, 0.458, 9.142], [6.803, 7.678, 8.295], [1.872, 5.429, 5.469], [10.202, 9.527, 8.927], [5.679, 7.827, 7.126], [6.172, 2.199, 12.76], [5.149, 3.364, 6.196], [10.038, 2.383, 5.802], [9.385, 9.998, 7.645], [8.171, 4.303, 7.624], [5.798, 0.552, 6.641], [4.267, 2.392, 10.1], [9.48, 3.697, 8.372], [8.848, 3.365, 5.262], [10.025, 10.165, 14.768], [4.233, 8.568, 6.931], [7.697, 9.488, 10.422], [9.575, 2.94, 9.823], [7.244, 10.468, 6.261], [8.555, 5.945, 5.492], [9.135, 7.288, 6.211], [1.142, 4.021, 12.424], [5.479, 2.386, 9.032], [8.223, 7.359, 7.57], [0.26, 7.228, 6.388], [1.817, 6.752, 6.424], [8.934, 8.699, 5.409], [9.435, 6.319, 12.847], [0.828, 1.294, 23.302], [5.205, 4.96, 19.667], [3.423, 3.044, 22.217], [9.724, 8.265, 19.424], [8.671, 6.544, 22.194], [6.374, 1.079, 18.22], [2.306, 4.793, 21.921], [6.355, 8.265, 15.762], [7.551, 4.795, 21.909], [6.147, 10.171, 16.655], [4.794, 3.048, 23.69], [7.236, 10.038, 23.727], [6.088, 1.293, 23.313], [8.785, 10.043, 20.125], [3.424, 6.546, 22.214], [7.56, 2.974, 18.376], [8.669, 10.044, 22.193], [1.98, 3.042, 23.738], [0.565, 9.8, 19.081], [3.644, 1.411, 18.014], [8.461, 8.193, 17.847], [6.088, 4.794, 23.31], [10.038, 3.044, 23.669], [0.832, 4.792, 23.304], [3.66, 3.04, 20.07], [2.856, 10.162, 15.951], [1.234, 1.794, 14.095], [4.833, 1.3, 21.732], [4.833, 8.294, 21.73], [7.237, 6.544, 23.725], [1.978, 6.544, 23.731], [3.767, 10.135, 20.021], [7.552, 8.294, 21.906], [10.08, 1.298, 21.712], [6.157, 3.06, 19.839], [9.0, 3.1, 19.953], [10.081, 8.298, 21.714], [7.002, 4.441, 14.485], [5.573, 1.059, 15.325], [6.09, 8.292, 23.309], [6.798, 7.016, 17.668], [7.236, 3.045, 23.727], [0.832, 8.295, 23.301], [3.601, 6.369, 20.123], [3.421, 10.047, 22.213], [4.792, 10.047, 23.685], [6.868, 4.934, 18.274], [1.977, 10.045, 23.734], [9.212, 8.334, 15.718], [9.243, 4.238, 17.476], [4.914, 1.395, 19.6], [5.947, 6.862, 19.5], [10.039, 6.545, 23.668], [4.792, 6.546, 23.69], [1.306, 4.274, 19.263], [4.258, 8.172, 19.508], [5.181, 6.225, 16.618], [2.202, 10.365, 17.917], [8.844, 6.506, 20.09], [10.0, 5.029, 19.278], [8.669, 3.045, 22.194], [10.066, 1.05, 19.65], [2.305, 1.296, 21.919], [10.08, 4.792, 21.716], [9.579, 4.956, 13.851], [2.307, 8.298, 21.92], [4.831, 4.799, 21.731], [3.279, 0.556, 11.722], [10.036, 10.05, 23.667], [7.552, 1.294, 21.916], [2.694, 8.392, 18.199], [9.373, 1.164, 16.12], [0.427, 6.785, 18.62], [1.384, 1.654, 19.007], [0.257, 6.319, 11.869], [5.56, 8.86, 18.102], [4.434, 3.709, 14.934], [4.342, 6.582, 14.38], [5.965, 2.754, 14.594], [7.4, 2.803, 16.211], [9.328, 7.557, 13.855], [1.473, 7.392, 17.433], [8.045, 10.172, 16.156], [2.305, 3.62, 16.601], [4.075, 4.461, 18.026], [3.6, 5.096, 16.215], [0.75, 0.781, 16.658], [2.488, 3.138, 18.42], [2.313, 6.305, 16.532], [5.322, 7.192, 15.394], [0.473, 8.279, 16.467], [10.326, 2.898, 13.142], [9.566, 2.815, 14.959], [8.525, 4.528, 15.569], [2.866, 6.094, 12.302], [9.009, 1.474, 18.025], [1.418, 0.075, 14.806]]}, "structure_after_r2SCAN": {"cell_angstrom": [10.5, 10.5, 29.0], "elements": "O O O O O Si Si O O O O O O O Si O O Si O O O Si Si Si Si O O Si O O O Si O Si O O O O O O O Si O O O Si O Si O O Si Si O O Si O Si O O Si Si O O O Si O Si O O Si O Si Hf Hf Hf Hf Hf O O O O Hf O O Hf O Hf Hf Hf O O O O Hf O Hf O O O O O O O O O O O O O O O Hf Hf O Hf O Hf O O O Hf O Hf O O O O Hf O Hf O Hf Hf Hf O O O O O O O O O Hf O O O O O O Ta O O Be O O O Ta O Ta O Be O Ta O Ta O O Ta", "tags": "1110111100111110000111101000101100000110110110000100000100101100011000012121212121222121221112221112222122112112122122121111221111112122122122111111111111111111111111111", "positions_angstrom": [[1.566, 9.506, 13.105], [2.336, 8.843, 10.681], [1.961, 4.938, 10.114], [6.349, 4.383, 5.744], [6.903, 9.153, 9.014], [3.948, 6.899, 12.687], [1.382, 5.37, 11.566], [5.244, 6.426, 11.837], [3.03, 7.819, 6.096], [0.044, 4.913, 8.474], [0.091, 0.459, 9.558], [10.39, 1.464, 11.874], [7.58, 0.453, 11.01], [8.39, 2.796, 12.253], [2.789, 9.516, 12.076], [4.617, 9.996, 6.264], [5.6, 1.878, 5.75], [1.66, 4.864, 8.531], [2.139, 3.711, 7.498], [3.946, 8.537, 12.65], [7.01, 8.402, 11.466], [7.202, 2.013, 11.457], [2.506, 9.404, 9.192], [7.954, 4.515, 6.008], [6.648, 6.84, 11.148], [3.749, 8.804, 8.445], [10.024, 2.492, 7.43], [2.183, 3.877, 5.877], [6.715, 2.694, 10.027], [4.959, 3.397, 7.823], [1.649, 2.382, 10.306], [0.127, 1.82, 10.328], [3.728, 3.622, 5.448], [8.817, 10.15, 6.144], [9.662, 0.844, 5.412], [1.021, 2.878, 5.282], [1.15, 9.013, 8.443], [7.899, 6.223, 15.833], [6.523, 6.638, 9.519], [2.187, 6.271, 7.935], [7.866, 5.956, 11.741], [2.974, 1.468, 10.371], [5.723, 0.973, 8.223], [9.223, 8.901, 10.065], [2.811, 0.472, 9.123], [6.803, 7.678, 8.295], [1.872, 5.429, 5.469], [10.202, 9.527, 8.927], [5.679, 7.827, 7.126], [5.997, 2.071, 12.596], [5.149, 3.364, 6.196], [10.038, 2.383, 5.802], [9.385, 9.998, 7.645], [8.171, 4.303, 7.624], [5.798, 0.552, 6.641], [4.247, 2.382, 10.095], [9.48, 3.697, 8.372], [8.848, 3.365, 5.262], [9.605, 10.08, 14.493], [4.233, 8.568, 6.931], [7.688, 9.438, 10.417], [9.556, 2.952, 9.821], [7.244, 10.468, 6.261], [8.555, 5.945, 5.492], [9.135, 7.288, 6.211], [1.042, 4.025, 12.45], [5.453, 2.378, 9.02], [8.223, 7.359, 7.57], [0.26, 7.228, 6.388], [1.817, 6.752, 6.424], [8.934, 8.699, 5.409], [9.175, 6.204, 12.683], [0.202, 1.139, 22.957], [4.635, 4.799, 19.345], [2.797, 2.889, 21.872], [9.204, 8.121, 19.126], [8.045, 6.389, 21.849], [5.844, 0.955, 17.91], [1.681, 4.638, 21.576], [5.933, 8.1, 15.541], [6.926, 4.64, 21.564], [5.661, 10.025, 16.377], [4.168, 2.893, 23.346], [6.61, 9.883, 23.382], [5.462, 1.137, 22.968], [8.215, 9.894, 19.786], [2.798, 6.391, 21.869], [7.026, 2.819, 18.09], [8.043, 9.889, 21.848], [1.354, 2.887, 23.393], [0.066, 9.64, 18.896], [3.111, 1.302, 17.682], [7.945, 8.11, 17.56], [5.462, 4.639, 22.966], [9.412, 2.889, 23.324], [0.207, 4.636, 22.959], [3.088, 2.902, 19.735], [2.411, 9.952, 15.811], [0.997, 1.718, 14.081], [4.207, 1.145, 21.387], [4.208, 8.139, 21.385], [6.611, 6.389, 23.38], [1.353, 6.389, 23.386], [3.149, 9.993, 19.641], [6.927, 8.138, 21.561], [9.454, 1.142, 21.367], [5.593, 2.913, 19.535], [8.419, 2.937, 19.661], [9.455, 8.143, 21.369], [6.621, 4.343, 14.256], [5.092, 0.945, 15.065], [5.464, 8.136, 22.964], [6.336, 6.854, 17.473], [6.61, 2.89, 23.382], [0.206, 8.14, 22.956], [3.035, 6.203, 19.774], [2.796, 9.892, 21.868], [4.166, 9.892, 23.34], [6.306, 4.759, 17.941], [1.352, 9.89, 23.39], [8.717, 8.241, 15.465], [8.709, 4.109, 17.26], [4.352, 1.271, 19.272], [5.42, 6.688, 19.262], [9.413, 6.39, 23.323], [4.166, 6.391, 23.345], [0.764, 4.119, 18.917], [3.739, 8.0, 19.196], [4.592, 6.2, 16.533], [1.718, 10.182, 17.759], [8.235, 6.371, 19.731], [9.471, 4.882, 19.029], [8.044, 2.89, 21.849], [9.533, 0.889, 19.337], [1.679, 1.141, 21.574], [9.455, 4.637, 21.371], [9.326, 4.884, 13.722], [1.682, 8.143, 21.576], [4.205, 4.644, 21.386], [3.196, 0.566, 11.725], [9.41, 9.895, 23.322], [6.926, 1.138, 21.571], [2.154, 8.186, 17.934], [8.906, 1.036, 15.841], [-0.102, 6.621, 18.352], [0.865, 1.508, 18.76], [-0.021, 6.186, 11.687], [5.073, 8.736, 17.856], [4.037, 3.623, 14.685], [3.998, 6.411, 14.227], [5.566, 2.635, 14.382], [7.002, 2.622, 15.892], [9.024, 7.474, 13.628], [0.962, 7.246, 17.161], [7.55, 10.068, 15.838], [1.775, 3.531, 16.245], [3.528, 4.282, 17.701], [3.101, 4.998, 15.92], [0.254, 0.59, 16.476], [1.935, 2.983, 18.054], [1.784, 6.192, 16.187], [4.853, 7.074, 15.286], [-0.042, 8.191, 16.26], [10.191, 2.876, 13.117], [9.311, 2.773, 14.872], [8.133, 4.427, 15.33], [2.569, 6.259, 12.171], [8.49, 1.335, 17.724], [1.008, -0.062, 14.665]]}, "run_times": ["melt and quench of 2 cells with the learned potential PET-MAD, 64 runs (169 atoms): 2,091 to 5,476 s each on 4 vCPUs (AMD EPYC, Intel Xeon).", "r²SCAN relaxation, 128 runs (169 atoms): 141 to 1,250 s each on 16 vCPUs (AMD EPYC, Intel Xeon).", "HSE06 single point, 4 runs (169 atoms): 439 to 1,078 s each on 16 vCPUs (AMD EPYC, Intel Xeon)."]}